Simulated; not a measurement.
{"material": "amorphous As₁₆Ga₁₀Te₇₄", "nominal_atomic_percent": {"As": 16.0, "Ga": 10.0, "Te": 74.0}, "how_its_cells_were_made": "A learned potential (a NEP) cooled 6 melts of about 100 atoms (starting temperature 1200 K) at 0.7 K/ps, under 0.3 GPa, and another, PET-MAD, annealed them. VASP, in r²SCAN+rVV10 without spin, then relaxed each glass's atoms and volume at 0 K. The melts were cooled under a load, which was chosen to bring six trial glasses near their measured densities. So fast a quench leaves more disorder than a real glass has, and the composition may really crystallise or unmix.", "cell": "Number 4 of 6. One cell's values scatter about the glass's.", "atoms_in_the_cell": {"As": 16, "Ga": 10, "Te": 74}, "structure": {"method": "A learned potential's quench, last relaxed in r²SCAN+rVV10 by our DFT code.", "cubic_cell_side_angstrom": 14.967, "positions_angstrom": {"As": [[6.53, 5.41, 6.07], [13.93, 6.75, 14.7], [7.76, 14.25, 0.25], [12.4, 2.9, 2.31], [6.04, 0.72, 13.77], [11.44, 11.99, 2.63], [5.19, 11.15, 1.23], [12.84, 13.24, 5.81], [8.97, 8.46, 5.84], [0.13, 12.43, 5.14], [9.61, 8.51, 1.35], [10.15, 12.23, 12.39], [0.4, 3.91, 12.06], [12.72, 13.92, 1.64], [4.46, 5.36, 0.19], [3.95, 2.04, 5.72]], "Ga": [[9.84, 0.26, 4.28], [12.88, 9.25, 6.23], [0.63, 7.39, 11.01], [1.33, 0.38, 6.84], [0.0, 10.41, 13.59], [7.59, 7.15, 9.96], [10.21, 7.5, 7.86], [8.61, 11.1, 8.98], [11.98, 6.42, 3.73], [3.89, 6.71, 8.45]], "Te": [[7.5, 11.63, 14.89], [13.0, 3.81, 13.48], [5.26, 14.92, 7.13], [12.49, 13.2, 11.64], [10.12, 2.37, 1.04], [1.29, 6.45, 13.36], [2.81, 14.04, 14.85], [5.95, 10.72, 9.16], [2.82, 8.55, 10.01], [2.64, 12.02, 11.3], [9.47, 5.71, 12.94], [6.69, 10.59, 11.94], [9.45, 11.31, 6.51], [12.47, 0.67, 3.8], [13.85, 9.37, 11.37], [0.15, 3.86, 4.1], [10.93, 6.26, 1.32], [6.18, 8.17, 7.84], [14.6, 9.05, 0.86], [13.87, 14.81, 7.72], [4.68, 4.71, 9.89], [5.95, 12.76, 5.18], [12.8, 7.37, 7.92], [11.18, 10.55, 0.42], [2.67, 0.86, 11.38], [3.68, 11.17, 6.17], [0.1, 13.04, 2.49], [7.41, 3.01, 13.64], [4.74, 7.96, 0.64], [4.39, 8.71, 4.7], [8.28, 6.22, 4.35], [9.06, 5.37, 8.81], [13.61, 3.69, 6.38], [4.94, 12.73, 12.68], [12.2, 7.49, 12.77], [6.93, 2.76, 6.29], [6.29, 4.48, 1.93], [9.07, 13.14, 2.89], [5.72, 6.56, 11.67], [5.6, 1.73, 1.99], [9.39, 2.26, 7.83], [10.01, 14.39, 13.88], [1.43, 9.38, 7.59], [6.41, 0.07, 11.28], [9.44, 13.31, 10.11], [2.57, 10.11, 13.32], [8.54, 2.37, 3.4], [4.44, 5.18, 4.36], [12.02, 2.22, 9.5], [2.8, 1.98, 0.81], [2.62, 8.62, 2.27], [2.3, 2.69, 7.64], [9.31, 14.65, 6.76], [9.58, 8.95, 10.14], [2.56, 6.47, 6.21], [0.27, 11.8, 8.49], [14.19, 12.91, 13.81], [7.85, 2.62, 10.9], [2.35, 4.83, 1.56], [10.67, 2.82, 11.84], [3.38, 2.86, 13.02], [4.2, 13.43, 2.23], [14.79, 5.19, 9.88], [14.57, 6.55, 3.57], [14.04, 2.0, 0.35], [2.92, 13.56, 8.07], [11.09, 8.88, 4.35], [14.91, 1.39, 10.72], [6.5, 10.32, 3.38], [12.19, 11.42, 7.62], [11.18, 4.43, 5.25], [8.2, 7.89, 14.16], [14.95, 9.82, 4.76], [2.13, 0.64, 4.35]]}}, "density": {"method": "The volume that VASP's r²SCAN+rVV10 gave after the learned potential's quench.", "known_error": "It was about 4% under the measured density in 32 chalcogenide glasses and films.", "g_per_cm3": 5.62}, "thermal_conductivity": {"method": "Calculated by the harmonic theory of Allen and Feldman, in r²SCAN+rVV10 without spin, by our plane-wave PAW DFT code. That relaxed the cell's atoms again at its volume, to 0.003 eV/Å, and found its force constants by perturbation theory, at 420 eV and Γ. They were interpolated to 4×4×4 wavevectors. The long-ranged forces of the Born charges are left out in this cell, where the filled and empty levels at that k-point, which may be a defect's, lie within 0.5 eV, and the levels there are smeared by 0.05 eV. A mode's diffusivity sums its couplings to the others by the heat flux, and we gave that sum's delta function a Gaussian's standard deviation of 0.28 meV, which is four spacings of the lower half of the modes. The modes have Bose–Einstein statistics, and the structure is frozen at every temperature. Anharmonicity, the long free paths of sound waves, any electrons' heat and a film's interfaces are left out.", "known_error": "It usually reads low, and it failed its check on changes. For about 35 chalcogenide glasses and films at room temperature, it gave a median of about 0.75 of the measured value, and 0.6 to 1.15 for eight in ten. Most bulk selenides read about 0.7, as did Ge₂Sb₂Te₅, the best-measured film, while one laboratory's films and two Te-rich glasses mostly read high. It followed the changes among bulk Ge–Ga–Se glasses, but among like tellurides it did worse than assuming none. Other temperatures are unchecked, and many such glasses soften or crystallise below 600 K.", "cautions": ["Some of these results are doubtful; see the notes after them."], "at_300_k_w_per_m_k": 0.142, "along_x_y_and_z_at_300_k_w_per_m_k": [0.154, 0.146, 0.125], "by_temperature_w_per_m_k": {"100 K": 0.134, "150 K": 0.139, "200 K": 0.14, "250 K": 0.141, "300 K": 0.142, "400 K": 0.142, "500 K": 0.142, "600 K": 0.142}, "notes_on_the_results": {"cautions": ["In this cell, some interpolated modes away from Γ are imaginary, and are left out.", "In this cell, halving or doubling the Gaussian changes the value at 300 K by 10%.", "In this cell, halving or doubling the Gaussian changes the value at 100 K by 12%."]}}, "run_times": ["r²SCAN+rVV10 relaxation, perturbation theory and Allen–Feldman sums in our DFT code (100 atoms): 4,429 s on 16 vCPUs (AMD EPYC)."]}